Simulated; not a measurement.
{"formula": "AgAuZn2", "space_group": "Fm-3m", "property": "Seebeck coefficient against doping and temperature", "of": {"carriers": "electrons"}, "method": {"name": "Boltzmann equation at a constant relaxation time, on HSE06's bands with spin–orbit coupling, as our own script fitted them to its levels and r²SCAN's", "program": "The DFT code and BoltzTraP2 26.3.1", "known_error": "In our tests on five undoped semimetals at 300 K, it had the wrong sign in two, and missed the measured coefficients by 8 to 79 μV/K, while it gave another, Fe₂VAl, a false gap of about 1 eV. In later tests with the DFT code on ScAs and WSi₂, whose bands overlap by over 1 eV, it had the right signs, and missed their small coefficients by up to 7 μV/K. Our only test on a doped crystal whose bands overlap by over 0.1 eV in r²SCAN was Cu₃SbSe₄, which is really a semiconductor, and there it missed measured coefficients by up to 370 μV/K."}, "notes": ["Each mass is that of one parabolic band with as many electrons and the same conductivity or Seebeck coefficient. Those are of the electrons alone, and count the undoped crystal's own among them. The Seebeck mass is null where no such band was found.", "While one sign of carrier conducts, the coefficient depends on how the relaxation time changes with energy, and not on its length. The second set of values has scattering in proportion to the density of states, which in doped crystals missed measurements by more, nearly always falling short, and sometimes had the wrong sign. Among undoped semimetals it had the measured sign in CoSi, NbP, NbAs, TaAs and ScAs, but on r²SCAN's bands not in Fe₂VAl.", "Doping only moves the Fermi level in the static crystal's bands, which is crude at 10²¹ per cm³. Phonon drag and polarons are left out, and whether the crystal can be so doped or so heated isn't calculated."], "caution": "Some of these results are doubtful; see the notes after them.", "structure": {"cell": {"a": 6.283}, "sites": [["Ag", "4a", 0, 0, 0], ["Au", "4b", 0.5, 0.5, 0.5], ["Zn", "8c", 0.25, 0.25, 0.25]], "relaxed_in": "r²SCAN", "starting_structure": "a measured one from the Crystallography Open Database"}, "values": {"seebeck_coefficient_microvolt_per_K": null}, "ground_state": {"method": "r²SCAN", "program": "dft", "energy_above_hull_meV_per_atom": 0, "magnetic_order": "none"}, "notes_on_the_results": {"notes": ["The interpolation misses further points by about 15 meV, which is more than our check allows. So the figures are only a guide, and aren't counted as this crystal's values.", "The bands are r²SCAN's, corrected by a fit to HSE06's own levels at 65 k-points. Near the edges the fit misses a point that is left out of it by about 16 meV, on average.", "The bands have an overlap of 5.71 eV, against an overlap of 5.20 eV in r²SCAN with spin–orbit coupling. A narrow gap or an overlap can change much with the method, and these results with it.", "Within 0.3 eV of their bottom, the conduction bands have minima at W (6 valleys). Valleys with a barrier of under 15 meV between them count as one.", "BoltzTraP2 interpolated the bands from 707 k-points that symmetry leaves distinct, and misses further points in and around the overlap by about 15 meV.", "If the real crystal has a gap, even HSE06 may leave it too narrow or closed, since the structure was relaxed without one, which can move the bonds that set it.", "The undoped crystal's own electrons and holes change the coefficient by 10 μV/K or more up to 10²¹ per cm³ at 300 K, up to 10²¹ at 600 K and up to 10²¹ at 900 K, and the second set's often at heavier doping and lower temperature too. Those values hang on the overlap, and on giving electrons and holes the same relaxation time.", "The undoped values hang on the overlap, and the coefficient above all on the assumption that electrons and holes have the same relaxation time.", "The highest power factor is sought among the dopings of 10¹⁷ to 10²¹ per cm³ that give the coefficient the carriers' own sign, and leave the Fermi level within 0.5 eV of the overlap. At 300 K it is still rising at one of those limits. At 600 and 900 K there is no such doping. At 300 K its coefficient is under 100 μV/K in size, so the carriers' own conduction of heat would leave a poor thermoelectric.", "The remaining notes are on the crystal's structure and ground state.", "Learned potentials relaxed some other structures of this formula and put them higher, and DFT didn't calculate them, so one may still be lower."]}, "run_times": {"this_property": ["r²SCAN+SOC single point with band energies, 7 runs (4 atoms, 1,024 k-points): from 9 s (bands at 4 k-points) to 30 s (bands at 94 k-points) on 4 vCPUs (AMD EPYC), summing to 2.2 min.", "r²SCAN+SOC single point with band energies, 4 runs (4 atoms, 1,024 k-points): from 9 s (bands at 127 k-points) to 18 s (bands at 128 k-points) on 16 vCPUs (AMD EPYC), summing to 50 s.", "Gaussian-process model of a hybrid's correction to the bands, 4 runs: 2 s each on 4 vCPUs (AMD EPYC), summing to 8 s.", "HSE06+SOC single point with band energies, 3 runs (4 atoms, 5×5×5 k-mesh, light settings): from 3.4 min (bands at 17 k-points) to 7.2 min (bands at 21 k-points) on 16 vCPUs (AMD EPYC), summing to 14 min.", "BoltzTraP2, band interpolation and Boltzmann transport (4 atoms, 9 bands, 707 irreducible k-points): 48 s on 4 vCPUs (AMD EPYC).", "BoltzTraP2, band interpolation and search for valleys (4 atoms, 9 bands, 707 irreducible k-points): 42 s on 4 vCPUs (AMD EPYC).", "Together these used 4.3 vCPU-hours."]}}